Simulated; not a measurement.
{"formula": "Mn(BH4)2", "space_group": "P-4n2", "property": "orbital make-up of the electronic states", "method": {"name": "r²SCAN, with Löwdin's projections of the states", "program": "our DFT code", "known_error": "In our tests on 61 crystals, our DFT code and VASP agreed within 0.05 eV on a centre and 1 point on a share nine times in ten, but another choice of orbitals often changes a share by 10 to 60% of itself, and typically moves a centre by 0.1 eV, or by 0.3 for an early metal's d and 0.7 for a metal's p."}, "notes": ["Our DFT code projects the states on free atoms' orbitals, made orthogonal by Löwdin's method, and our own script averages over energy, so counts and shares are approximate.", "A shell's centre is the mean energy of the middle 80% of its filled states, over all its element's atoms, and its marks are the means around their 10% and 90% points. Its count includes its share of the bonds, so a formally empty shell has one too.", "Energies are from the valence-band top, and states are counted down to −12 eV, or −17 for B 2p. A shell may have gaps between its marks, so its centre is a mean and needn't be a level. Weight in a distant band can pull a mark far out, and the centre too.", "The shares of the highest filled and the lowest empty state are means over any states that are degenerate with them. Those within 0.3 eV can differ, since a flatter band nearby can outweigh that state.", "The rest of the states lies in shells that aren't named, such as most elements' outer s, or in no orbital, as between the atoms. Most metals' empty p shells aren't projected on, so their neighbours' counts and shares take in part of that weight.", "The remaining notes are on the crystal's structure and ground state.", "The measured crystal that matches it was made under high pressure, and may be only metastable at normal pressure.", "A real form can lie above another if it is made at high pressure or temperature. DFT can also misrank two forms, as r²SCAN puts rutile above anatase, and hcp Co above bcc.", "r²SCAN can choose the wrong magnetic order, or give one to a crystal that really has none."], "caution": "The crystal's structure or ground state is in some doubt; see the notes after the results.", "values": {"filled_shells": {"Mn 3d": {"electrons_per_atom": 5.3, "centre_eV": -1.58, "lower_mark_eV": -3.5, "upper_mark_eV": -0.2}, "B 2p": {"electrons_per_atom": 2.8, "centre_eV": -2.55, "lower_mark_eV": -3.9, "upper_mark_eV": -0.4}, "H 1s": {"electrons_per_atom": 1.0, "centre_eV": -3.81, "lower_mark_eV": -8.1, "upper_mark_eV": -1.0}}, "shares_within_0.3_eV_of_the_valence_band_top_percent": {"Mn 3d": 51, "B 2p": 26, "H 1s": 22, "the rest": 1}, "shares_within_0.3_eV_of_the_conduction_band_bottom_percent": {"Mn 3d": 86, "H 1s": 8, "B 2p": 3, "the rest": 4}, "shares_of_the_highest_filled_state_percent": {"Mn 3d": 51, "B 2p": 28, "H 1s": 20, "the rest": 1}, "shares_of_the_lowest_empty_state_percent": {"Mn 3d": 78, "H 1s": 13, "B 2p": 4, "the rest": 5}}, "structure": {"cell": {"a": 5.552, "c": 5.908}, "sites": [["Mn", "2a", 0, 0, 0], ["B", "4f", 0.2503, 0.2497, 0.25], ["H", "8i", 0.0356, 0.2188, 0.2848], ["H", "8i", 0.1411, 0.6714, 0.9149]], "relaxed_in": "r²SCAN", "starting_structure": "a measured one from the Crystallography Open Database"}, "ground_state": {"method": "r²SCAN", "program": "our DFT code", "energy_above_hull_meV_per_atom": 6, "magnetic_order": "antiferromagnetic"}, "notes_on_the_results": {"notes": ["The remaining notes are on the crystal's structure and ground state.", "The crystal lies 6 meV per atom above another structure of this formula, one from the Materials Project in space group I4_1/acd.", "Without a U, the gap in r²SCAN of a compound with moments on an open d shell can be several times too narrow."]}, "run_times": {"this_property": ["Our DFT code, r²SCAN single point with density of states (22 atoms, 5×5×5 k-mesh, 10×10×10 k-mesh for the density of states, spin-polarised): 34 s on 16 vCPUs (AMD EPYC)."]}}